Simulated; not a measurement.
{"formula": "CdSnP2", "space_group": "I-42d", "property": "sound speeds, the Debye temperature, and rough estimates of the thermal conductivity", "method": {"name": "Christoffel's equation for sound, starting from the crystal as relaxed in BEEF-vdW", "program": "VASP 6.6.1", "run_in": "BEEF-vdW", "by_quantity": ["Debye temperature, longitudinal speed of sound, transverse speed of sound: BEEF-vdW, from the elastic constants"], "in_general": "The elastic constants, from strained cells in the ground state's own method, give the speeds and the Debye temperature. Cahill's model gives the conductivity of a glass, and Slack's formula a rough one for the crystal, with no scattering calculated and the anharmonicity guessed from Poisson's ratio. In our test on 51 measured crystals, with r²SCAN's elastic constants, Slack's was typically off by a factor of 2.6, either way. The ground state's own program gives the stresses. Our own scripts fit the elastic constants to them, and apply the published formulas."}, "structure": {"cell": {"a": 6.012, "c": 11.755}, "sites": [["Cd", "4a", 0, 0, 0], ["Sn", "4b", 0, 0, 0.5], ["P", "8d", 0.2581, 0.25, 0.125]], "relaxed_in": "BEEF-vdW", "starting_structure": "a calculated one from the Materials Project"}, "values": {"longitudinal_sound_speed_of_a_polycrystal_in_km/s": 4.49, "shear_sound_speed_of_a_polycrystal_in_km/s": 2.47, "Debye_mean_of_the_sound_speeds_in_km/s": 2.73, "highest_sound_speed_in_any_direction_in_km/s": 4.78, "lowest_sound_speed_in_any_direction_in_km/s": 1.97, "acoustic_impedance_of_a_polycrystal_in_MRayl": 20.5, "Debye_temperature_from_the_elastic_constants_in_K": 272, "least_lattice_thermal_conductivity_at_300_K_by_Cahill's_model_in_W/(m_K)": 0.56, "lattice_thermal_conductivity_at_300_K_by_Slack's_formula_in_W/(m_K)": 4.1}, "notes_on_the_results": {"notes": ["Sound, from the elastic constants by VASP's BEEF-vdW: in a polycrystal 4.49 km/s lengthwise and 2.47 in shear, from a bulk modulus of 54.9 GPa, a shear modulus of 28.0 GPa and a density of 4.58 g/cm³. Its acoustic impedance is 20.5 MRayl.", "The three waves' speeds in km/s are 4.17, 2.88 and 2.82 along a; 4.11, 2.88 and 2.88 along c. Over all directions they range from 1.97 to 4.78.", "Debye temperature: 272 K, from a mean speed of 2.73 km/s, which is over the single crystal's directions and weights the slowest waves most.", "Cahill's model gives 0.56 W/(m K) at 300 K for the conductivity that its lattice would have as a glass, which is roughly the least that it could have.", "Slack's formula gives 4.1 W/(m K) at 300 K, for 8 atoms in the primitive cell and a Grüneisen parameter of 1.67, which is only guessed from Poisson's ratio, 0.28. No scattering of phonons was calculated."]}, "run_times": {"this_calculation": ["The learned potential PET-OMat, finite-difference Hessian to precondition DFT's relaxation, 4 runs (8 atoms): 8 to 9 s each on 4 vCPUs (AMD EPYC), summing to 35 s.", "VASP, BEEF-vdW relaxation in a fixed cell for the elastic constants, 4 runs (8 atoms, 11×11×11 k-mesh, 2 steps): 8.6 to 25 min each on 16 vCPUs (AMD EPYC), summing to 64 min.", "Together these used 17 vCPU-hours."]}}